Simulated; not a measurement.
{"formula": "SrB2O4", "space_group": "Cc", "property": "refractive index and optical absorption", "method": {"name": "r²SCAN by independent particles, moved to HSE06's gap, without excitons, local fields, phonons or spin–orbit coupling", "program": "dft", "known_error": "In our tests on 54 crystals with direct gaps over 1.2 eV, it missed the refractive index measured below the gap by 3% on average, while Abbe numbers were about a quarter too high, and absorption near the edge was often only half the measured."}, "notes": ["The onsets share the error of HSE06's gap. In our tests on 19 crystals other than halides to which it gave over 6 eV, HSE06 missed the measured gap, mostly an edge of absorption, by 0.65 eV on average, and was usually too narrow.", "The remaining notes are on the crystal's structure and ground state.", "The gap in r²SCAN is typically 20 to 30% too narrow, by our tests."], "structure": {"cell": {"a": 5.372, "b": 12.472, "c": 4.822, "beta": 106.81}, "sites": [["Sr", "4a", 0, 0.1521, 0], ["B", "4a", 0.0806, 0.4811, 0.9068], ["B", "4a", 0.3151, 0.1308, 0.6001], ["O", "4a", 0.1295, 0.2056, 0.5457], ["O", "4a", 0.2357, 0.4894, 0.7045], ["O", "4a", 0.3497, 0.0553, 0.8164], ["O", "4a", 0.4764, 0.1278, 0.4192]], "relaxed_in": "r²SCAN", "starting_structure": "a calculated one from the Open Quantum Materials Database"}, "values": {"refractive_index_at_long_wavelengths": 1.65, "electronic_permittivity": 2.74, "refractive_index_at_589_nm": 1.67, "refractive_index_at_589_nm_by_polarisation": {"at 44° from a": 1.65, "along b": 1.66, "at 27° from c": 1.68}, "birefringence_at_long_wavelengths": 0.032, "birefringence_at_589_nm": 0.032, "abbe_number": 78, "onset_of_direct_absorption_at_1_per_μm_eV": 7.97, "onset_above_band_gap_eV": 0.49, "onset_of_direct_absorption_at_10_per_μm_eV": 8.39, "direct_absorption_at_589_nm_per_μm": 0, "efficiency_of_an_ideal_solar_cell_0.5_μm_thick_by_direct_absorption_percent": 0.0}, "measured": ["Measured on SrB2O4 (Pbcn): refractive index 1.66 (powder, at 589 nm, greatest principal value, grain immersion).", "Measured on SrB2O4 (Pbcn): refractive index 1.65 (powder, at 589 nm, middle principal value, grain immersion)."], "ground_state": {"method": "r²SCAN", "program": "dft", "energy_above_hull_meV_per_atom": 49, "magnetic_order": "none"}, "notes_on_the_results": {"notes": ["Every transition is moved up by 1.09 eV, which makes the least direct gap 7.56 eV, as in HSE06. The band gap in HSE06 is 7.48 eV, and without phonons nothing is absorbed between the two.", "The transition across r²SCAN's least direct gap, at Γ, is weak: its Kane energy 2|p|²/m is 0.06 eV, as a mean over polarisations. The first transition at that point whose mean Kane energy is 1 eV or more lies 0.22 eV higher.", "Direct absorption that is under 1 per μm, but can still matter in a thick piece, begins at the least direct gap of 7.56 eV.", "Some polarisation reaches 1 per μm at 7.81 eV, and at 8.15 eV all of them do, a spread of 0.35 eV. The first polarisation lies at 21° from c and the last along b, 90° apart.", "Up to 15 eV, the mean ε₂, smoothed by 0.1 eV, has a peak of 3.3 at 11.7 eV.", "The remaining notes are on the crystal's structure and ground state.", "The crystal lies 49 meV per atom above another structure of this formula, one built by analogy with a form of SrB₂S₄, in space group P2_1/c.", "Another structure of this formula, a measured one (COD 2004652) in space group Pbcn, lies 41 meV per atom below the crystal."]}, "run_times": {"this_property": ["HSE06 single point with band energies (14 atoms, 36 k-points, bands at 4 k-points): 16 s on 16 vCPUs (AMD EPYC).", "r²SCAN single point with independent-particle optics (14 atoms, 120 k-points, 60-point k-mesh for the optics, 89 bands, k·p interpolation between the k-points): 36 s on 4 vCPUs (AMD EPYC).", "r²SCAN single point with independent-particle optics (14 atoms, 120 k-points, 1 k-point for the optics, 37 empty bands): 17 s on 4 vCPUs (AMD EPYC).", "Together these used 7.8 vCPU-minutes."]}}